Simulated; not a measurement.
{"formula": "Y4Rh7Sn6", "space_group": "Im-3m", "property": "phonon-limited electrical resistivity", "method": {"name": "Harmonic phonons and their coupling to the electrons by linear response in r²SCAN, without spin–orbit coupling, and then the Boltzmann equation, whose result our own script scales to the converged plasma energy", "program": "dft", "known_error": "In our tests it gave 0.35 to 1.6 times the measured resistivities of 37 compounds, and typically 0.85 times."}, "notes": ["The mesh of phonons stands for a supercell 15 Å wide. The electrons' smearing of 0.4 eV, with which the phonons were calculated, can hide a weak charge-density wave. For the sums over the Fermi surface, the phonons and their coupling were interpolated onto a much denser mesh.", "The wire is a square one along an edge of the cubic cell, whose walls scatter every electron diffusely. Wires in other directions may differ: in our two tests on cubic metals, they gave up to 7% more in NiAl, and about twice as much in ReO₃.", "In our tests on 20 superconductors, λ in r²SCAN was typically 1.5 times the value inferred from experiment."], "caution": "Some of these results are doubtful; see the notes after them.", "structure": {"cell": {"a": 8.736}, "sites": [["Y", "8c", 0.25, 0.25, 0.25], ["Rh", "2a", 0, 0, 0], ["Rh", "12d", 0.25, 0, 0.5], ["Sn", "12e", 0.3176, 0, 0]], "relaxed_in": "r²SCAN", "starting_structure": "a guess, made by putting other elements into another crystal's structure, and relaxing or resizing it with learned potentials"}, "values": {"resistivity_300K_microohm_cm": 39, "resistivity_rise_300K_percent_per_K": 0.35, "resistivity_77K_microohm_cm": 7.0, "resistivity_of_8nm_wire_along_best_of_three_axes_300K_microohm_cm": 61, "current_weighted_mean_free_path_300K_nm": 6.7, "drude_lifetime_300K_fs": 15, "electronic_thermal_conductivity_by_wiedemann_franz_300K_W_per_m_K": 19, "plasma_energy_eV": 2.9, "root_mean_square_fermi_speed_1e6_m_per_s": 0.34, "states_of_both_spins_at_fermi_level_per_eV_per_atom": 0.53, "electron_phonon_coupling_lambda": 0.34, "transport_electron_phonon_coupling": 0.34, "phonon_energy_below_which_half_of_the_transport_coupling_lies_meV": 14, "phonon_energy_below_which_half_of_the_resistivity_at_77K_lies_meV": 12}, "ground_state": {"method": "r²SCAN", "program": "dft", "energy_above_hull_meV_per_atom": 0, "magnetic_order": "none"}, "notes_on_the_results": {"notes": ["The density of states is averaged over much less than 0.1 eV, and a mean over that range differs from it.", "In μΩ cm, the resistivity is 1207 times the transport coupling, λ_tr, over the square of the plasma energy in eV, times 0.97 for how fully 300 K excites the phonons, and times 0.81 for the rest: the current favours the states that scatter least, and the bands change within kT of the Fermi level. The rise with temperature and the value at 77 K are by Ziman's formula, which at 77 K lay 10 to 80% above the full Boltzmann equation in our tests.", "The mean free path isn't scaled to the converged plasma energy, and its convergence with the mesh for the Fermi surface wasn't checked. With an eighth of the points on the mesh for the Fermi surface, the resistivity comes out within 1%, and the wire's differs by under 1%. The density of states on the mesh for the Fermi surface is 8% above the converged one, so λ is probably about as much too high. The figure that is given for the states at the Fermi level is the converged one, and not the mesh's. There were 2 runs, in which the phonons' mesh, the k-points and the Fermi surface's mesh stood for supercells of the following widths. At 15, 30 and 91 Å, the Fermi surface wasn't well resolved, and λ was 0.35. The run at 15, 30 and 121 Å gave this result. The phonons' own mesh wasn't refined."]}, "run_times": {"this_property": ["r²SCAN single point, 2 runs (17 atoms): 6 s (3×3×3 k-mesh) and 16 s (7×7×7 k-mesh) on 4 vCPUs (Intel Xeon).", "r²SCAN relaxation (17 atoms, 5×5×5 k-mesh, 2 steps): 10 s on 16 vCPUs (Intel Xeon).", "r²SCAN DFPT electron–phonon coupling with its ground state, Boltzmann resistivity and Eliashberg equations, 2 runs (17 atoms, 4×4×4 k-mesh, 2×2×2 q-mesh): 25 min (12×12×12 fine k- and q-mesh) and 26 min (16×16×16 fine k- and q-mesh) on 60 vCPUs (Intel Xeon).", "Together these used 51 vCPU-hours."]}}